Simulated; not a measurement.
{"formula": "HoPtSi", "space_group": "Pnma", "property": "electric field gradients and quadrupole couplings", "method": {"name": "r²SCAN", "program": "our DFT code", "known_error": "These runs use's own PAW data, which differ from the ground state's."}, "notes": ["The gradients are for atoms at rest. Vzz is the tensor's principal value of largest size.", "Spin–orbit coupling is left out, which can move the gradients at and beside Pt. In our tests it moved some heavy elements' by next to nothing, and Bi's in Bi₂Se₃ by over half.", "We haven't compared a gradient at Pt with measurement, so the known error doesn't cover it.", "In our tests on five metals of lanthanides with 4f in the core, each relaxed in both codes, our DFT code's and VASP's gradients at atoms other than the lanthanide and Pt differed by up to a quarter, and small ones and their asymmetries by more.", "The remaining notes are on the crystal's structure and ground state.", "A real form can lie above another if it is made at high pressure or temperature. DFT can also misrank two forms, as r²SCAN puts rutile above anatase, and hcp Co above bcc.", "Ho is calculated as trivalent, with its 4f electrons held in the core, so their moment and levels are left out. Its PAW file is pslibrary's, regenerated with an added f projector that was set by agreement with VASP.", "The ground state's values with spin–orbit coupling are our DFT code's without it, plus the changes that VASP finds in r²SCAN, since our DFT code can't add it with our PAW files that hold 4f electrons in the core."], "caution": "Some of these results are doubtful; see the notes after them.", "structure": {"cell": {"a": 6.96, "b": 4.258, "c": 7.412}, "sites": [["Ho", "4c", 0.0038, 0.25, 0.2013], ["Pt", "4c", 0.2998, 0.25, 0.915], ["Si", "4c", 0.1868, 0.25, 0.5882]], "relaxed_in": "r²SCAN", "starting_structure": "a calculated one from the Materials Project"}, "values": {"sites": {"Ho": {"Vzz_1e21_V_per_m2": null}, "Pt": {"Vzz_1e21_V_per_m2": 16.1, "asymmetry": 0.25, "Vzz_axis": "towards a neighbouring Si"}, "Si": {"Vzz_1e21_V_per_m2": 2.64, "asymmetry": 0.11}}}, "ground_state": {"method": "r²SCAN", "program": "our DFT code", "energy_above_hull_meV_per_atom": 8, "magnetic_order_without_4f_moments": "none"}, "notes_on_the_results": {"notes": ["In 10²¹ V/m², Vzz comes out as +1.61 (asymmetry 0.17) at Ho. That isn't given as a value, since the 4f electrons are frozen as a round shell, which leaves out their own gradient.", "By Löwdin's projections in our DFT code, Pt's d orbitals hold 8.92 electrons, and dxy + dx²−y² − (dxz + dyz)/2 − dz² is −0.04, with z along the axis of Vzz. These counts move charge from anions to cations, so they compare only between sites with like neighbours, and to about 0.03 electron. A positive imbalance makes Vzz more positive, but uneven p orbitals, which aren't counted, often outweigh it.", "The gradient at Pt is what is left of large parts that cancel.", "At Si, a coarser mesh of k-points may change the gradient by up to a quarter, or by 0.04 × 10²¹ V/m² where it is small.", "The remaining notes are on the crystal's structure and ground state.", "The crystal lies 8 meV per atom above another structure of this formula, one from Alexandria in space group Imm2."]}, "run_times": {"this_property": ["Our DFT code, r²SCAN single point with electric field gradients (12 atoms, 896 k-points): 2.7 min on 4 vCPUs (Intel Xeon).", "Our DFT code, r²SCAN single point with electric field gradients on a coarser k-mesh as a check (12 atoms, 400 k-points): 21 s on 4 vCPUs (Intel Xeon).", "Our DFT code, r²SCAN single point (12 atoms, 400 k-points): 38 s on 4 vCPUs (AMD EPYC).", "Together these used 15 vCPU-minutes."]}}